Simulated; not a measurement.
{"formula": "InS", "space_group": "Pnnm", "property": "thermal expansion", "method": {"name": "the quasi-harmonic approximation to first order (Grüneisen's relation), by finite displacements in r²SCAN", "program": "The DFT code for the forces and stresses, with our own scripts for the phonons and their sums", "known_error": "In our test of r²SCAN on 31 insulators without moments, mostly simple and all bonded in three dimensions, which left out unsettled results, the mean coefficient near 300 K was typically 9% from the measured one, and nine in ten were within 20%."}, "notes": ["Wavevectors q are in the reciprocal axes of the conventional cell.", "The remaining notes are on the crystal's structure and ground state.", "The gap in r²SCAN is typically 20 to 30% too narrow, by our tests."], "caution": "The crystal's structure or ground state is in some doubt; see the notes after the results.", "structure": {"cell": {"a": 4.703, "b": 10.658, "c": 3.964}, "sites": [["In", "4g", 0.124, 0.1194, 0], ["S", "4g", 0.0417, 0.6552, 0]], "relaxed_in": "r²SCAN", "starting_structure": "a measured one from the Crystallography Open Database"}, "values": {"mean_linear_expansion_at_300_K_1e-6_per_K": null}, "ground_state": {"method": "r²SCAN", "program": "dft", "energy_above_hull_meV_per_atom": 0, "magnetic_order": "none"}, "notes_on_the_results": {"notes": ["The expansion isn't settled, since its modes vary too much over the zone: a set of wavevectors and a finer one give mean linear coefficients of 7.0 and 7.6 × 10⁻⁶/K, and differ by up to 3.5 along an axis. The numbers that follow may be far off, and aren't counted as results. The phonons are frozen waves at 9 special wavevectors, in supercells of up to 32 atoms, with the crystal pulled and pushed by up to 0.8%. As a check, a set that samples the zone more coarsely (3 special wavevectors, in supercells of up to 32 atoms) gives a mean coefficient of 7.0 × 10⁻⁶/K and a mean Grüneisen parameter of 0.26. Along an axis the two sets' coefficients differ by up to 3.5 × 10⁻⁶/K. Both sets were chosen by the learned potentials PET-OMAD and PET-MAD, which give 17.8 and 7.7 × 10⁻⁶/K for the mean coefficient, on structures that the potentials relaxed and DFT didn't.", "At 300 K the mean linear coefficient is 7.6 × 10⁻⁶/K: 0.6 along a, 10.4 along b and 11.9 along c. The mean coefficient is 5.8 at 100 K, 7.3 at 200 K, 7.8 at 400 K, 7.9 at 500 K, 7.9 at 700 K, 8.0 at 1000 K and 8.0 at 1300 K, and averages 7.9 from 300 to 1000 K. The modes and the stiffness are kept as at 0 K, so above 300 K a real crystal's coefficient usually rises further than these do.", "At 300 K the coefficient is the mean Grüneisen parameter, 0.29, times the heat capacity, 1.54 J/(K cm³), over three times the bulk modulus, 19.2 GPa by Reuss's bound, all at the volume that zero-point motion gives at 0 K. The first two multiply to the thermal pressure coefficient, by which the pressure rises at fixed volume: 0.44 MPa/K. The full quasi-harmonic approximation, which lets the crystal soften as it swells and here, as a simplification, takes each frequency as a straight line in the strain, gives 8.0 × 10⁻⁶/K, and in insulators tends to overshoot.", "The lowest third of the modes, at 66 cm⁻¹ on average and with 86% of their kinetic energy on In, have a Grüneisen parameter of 0.39, and add 3.7 × 10⁻⁶/K to the mean coefficient. For the middle third (174 cm⁻¹, 53% on In) those are 0.40 and 3.6, and for the highest (290 cm⁻¹, 89% on S) 0.04 and 0.3. In the coarser set of wavevectors the parameters differ from these by up to 0.08, and the frequencies by up to 2%. Modes with a negative Grüneisen parameter cancel 15% of what the rest adds. In the coarser set that share is 14%.", "If the cell were held, the thermal pressure would grow by 0.46 along a, 1.29 along b and 1.03 along c, in MPa/K. The compliances that turn that into strain, at the volume of 0 K, are S₁₁ = 86.1, S₂₂ = 13.3, S₃₃ = 15.9, S₁₂ = −18.7, S₁₃ = −14.9 and S₂₃ = 1.93 per TPa.", "Zero-point motion changes the static crystal's volume by +0.23%, and warming to 300 K by a further +0.53%, which makes 25.02 Å³ per atom. That takes the bulk modulus from the static crystal's 19.6 GPa to 18.4. The heat capacity at 300 K is 23.1 J/(K·mol of atoms) at constant volume, and 23.2 at constant pressure.", "The calculated modes' frequencies follow, in cm⁻¹ at the volume of 0 K, with each one's Grüneisen parameter under an even pressure in brackets. At q = (0, 1/4, 0), which stands for 6.2% of the zone: 15 (0.75), 19 (0.84), 34 (0.96), 38 (0.36), 55 (0.45), 69 (−0.02), 72 (−0.40), 90 (−0.86), 90 (0.50), 100 (−0.16), 144 (0.73), 147 (0.64), 199 (0.30), 217 (0.23), 226 (−0.56), 228 (−0.60), 243 (0.66), 245 (0.51), 273 (0.08), 275 (0.05), 292 (0.20), 307 (0.24), 325 (−0.08), 335 (0.01). At q = (1/4, 1/4, 0), which stands for 12.5% of the zone: 28 (3.16), 34 (1.80), 43 (0.96), 46 (−0.38), 61 (1.03), 65 (0.03), 69 (−0.32), 73 (0.26), 96 (0.35), 102 (0.27), 154 (0.68), 157 (0.72), 216 (0.81), 223 (0.47), 231 (0.69), 237 (0.44), 238 (−0.25), 239 (−0.26), 269 (0.08), 270 (0.07), 290 (0.08), 306 (0.28), 321 (−0.07), 329 (−0.01). At q = (1/2, 1/4, 0), which stands for 6.2% of the zone: 2 × 47 (2.01), 2 × 53 (1.15), 2 × 61 (−0.72), 2 × 64 (1.23), 2 × 99 (0.76), 2 × 163 (0.67), 2 × 224 (0.72), 2 × 229 (0.52), 2 × 257 (0.02), 2 × 258 (0.05), 2 × 298 (0.22), 2 × 322 (−0.03). At q = (0, 1/4, 1/4), which stands for 12.5% of the zone: 43 (0.39), 47 (0.58), 55 (0.39), 65 (0.01), 72 (0.21), 77 (−0.41), 82 (−0.33), 98 (0.66), 100 (−0.09), 105 (0.03), 154 (0.72), 154 (0.73), 203 (0.54), 217 (0.40), 224 (0.67), 232 (0.51), 256 (−0.26), 272 (−0.04), 282 (−0.10), 283 (−0.07), 300 (0.15), 303 (0.15), 318 (0.18), 326 (0.14). At q = (1/4, 1/4, 1/4), which stands for 25.0% of the zone: 43 (0.38), 53 (0.02), 56 (1.24), 64 (0.76), 71 (−0.10), 79 (−0.38), 86 (0.55), 97 (−0.05), 101 (−0.02), 103 (0.06), 153 (0.64), 155 (0.69), 202 (0.31), 213 (0.27), 221 (0.70), 228 (0.49), 259 (−0.10), 268 (−0.06), 282 (0.04), 283 (0.01), 295 (0.02), 304 (0.16), 316 (0.11), 321 (0.10). At q = (1/2, 1/4, 1/4), which stands for 12.5% of the zone: 2 × 53 (1.28), 2 × 56 (−0.05), 2 × 76 (0.35), 2 × 89 (0.00), 2 × 103 (−0.12), 2 × 155 (0.68), 2 × 212 (0.52), 2 × 217 (0.41), 2 × 272 (0.02), 2 × 274 (0.04), 2 × 299 (0.07), 2 × 316 (0.06). At q = (0, 1/4, 1/2), which stands for 6.2% of the zone: 2 × 57 (0.84), 2 × 65 (0.45), 2 × 67 (−0.88), 2 × 106 (0.34), 2 × 114 (0.57), 2 × 163 (0.60), 2 × 220 (0.72), 2 × 228 (0.62), 2 × 274 (−0.26), 2 × 278 (−0.09), 2 × 303 (0.18), 2 × 321 (0.22). At q = (1/4, 1/4, 1/2), which stands for 12.5% of the zone: 58 (0.32), 59 (0.85), 65 (0.19), 66 (−0.25), 70 (0.61), 71 (−0.43), 101 (−0.15), 101 (0.48), 114 (−0.12), 115 (0.30), 157 (0.58), 158 (0.53), 211 (0.51), 217 (0.51), 220 (0.46), 224 (0.41), 271 (−0.11), 272 (−0.10), 279 (−0.02), 281 (0.00), 301 (0.07), 302 (0.10), 317 (0.16), 318 (0.15). At q = (1/2, 1/4, 1/2), which stands for 6.2% of the zone: 2 × 58 (0.20), 2 × 67 (0.27), 2 × 74 (0.66), 2 × 99 (−0.25), 2 × 115 (−0.24), 2 × 152 (0.46), 2 × 203 (0.14), 2 × 215 (0.17), 2 × 269 (0.12), 2 × 283 (0.10), 2 × 301 (−0.04), 2 × 315 (0.09).", "In DFT the crystal has no imaginary mode at the wavevectors that were calculated for these numbers, near the volume that zero-point motion gives it. It is stable throughout the zone in the learned potentials PET-OMAD and PET-MAD, on structures that the potentials relaxed and DFT didn't. But in the learned potential PET-OMat, which relaxes the structure in place of DFT, the crystal has an imaginary mode of 17i cm⁻¹ at rest or under a slight strain. None of the distortions that DFT tried, frozen in with nothing relaxed, lowers its energy noticeably. If it has a very soft mode after all, so few wavevectors miss what that adds. Left out are defects, melting and other changes of phase, and any anharmonicity beyond the modes' shift with strain.", "A separate calculation of its harmonic spectrum, by frozen waves, found no imaginary mode at its own wavevectors.", "The remaining notes are on the crystal's structure and ground state.", "Its volume ends 7% larger than in the measured structure from which it began, which is beyond the usual error."]}, "run_times": {"this_property": ["The learned potential PET-OMAD, relaxation, and quasi-harmonic phonons in supercells (8-atom unit cell): 1.8 min on 4 vCPUs (AMD EPYC).", "The learned potential PET-MAD, relaxation, and quasi-harmonic phonons in supercells (8-atom unit cell): 2.1 min on 4 vCPUs (AMD EPYC).", "The learned potential PET-OMat, relaxation, and quasi-harmonic phonons in supercells (8-atom unit cell): 90 s on 4 vCPUs (AMD EPYC).", "The learned potential PET-MAD, search for soft phonons and shears in small supercells, with nothing relaxed (8-atom unit cell, 15 irreducible q-points): 36 s on 4 vCPUs (AMD EPYC).", "The learned potential PET-OMat, search for soft phonons and shears in small supercells, with nothing relaxed (8-atom unit cell, 15 irreducible q-points): 27 s on 4 vCPUs (AMD EPYC).", "r²SCAN single point, 394 runs: from 9 s (16 atoms, 96 k-points) to 90 s (32 atoms, 48 k-points) on 16 vCPUs, summing to 3.9 h.", "r²SCAN single point, 27 runs: from 7 s (8 atoms, 120 k-points) to 23 s (16 atoms, 96 k-points) on 4 vCPUs, summing to 5.1 min.", "Together these used 63 vCPU-hours."]}}